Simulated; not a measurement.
{"formula": "TaSe5", "space_group": "Cmcm", "property": "plasma frequency and Fermi velocity", "method": {"name": "r²SCAN+rVV10", "program": "The DFT code and BoltzTraP2 26.3.1", "known_error": "In our tests on 28 metals, its plasma frequencies missed the measured ones by 13% in the median and were mostly too high, most of all in the magnets Fe and FeSn, at 1.7 and 2.6 times the measured."}, "notes": ["BoltzTraP2 interpolated the bands from 875 irreducible k-points. The sums over the Fermi surface are at 300 K, without spin–orbit coupling. The plasma frequency is Drude's, unscreened. All electrons are taken to have one mean free path λ, which isn't calculated. Correlations that make electrons heavier are left out."], "values": {"plasma_frequency_eV": 3.52, "rms_fermi_velocity_1e5_m_per_s": 7.17, "resistivity_times_mean_free_path_1e-16_ohm_m2": 30.3, "lowest_plasma_frequency_eV": 0.67, "highest_plasma_frequency_eV": 4.57, "resistivity_times_mean_free_path_along_best_axis_1e-16_ohm_m2": 19.5, "resistivity_times_mean_free_path_along_worst_axis_1e-16_ohm_m2": 523}, "structure": {"cell": {"a": 3.525, "b": 13.476, "c": 12.545}, "sites": [["Ta", "4c", 0, 0.2001, 0.25], ["Se", "4c", 0, 0.8427, 0.25], ["Se", "8f", 0, 0.2918, 0.063], ["Se", "8f", 0, 0.4215, 0.657]], "relaxed_in": "r²SCAN+rVV10", "starting_structure": "a calculated one from the Alexandria database"}, "ground_state": {"method": "r²SCAN+rVV10", "program": "dft", "energy_above_hull_meV_per_atom": 74, "magnetic_order": "none"}, "notes_on_the_results": {"notes": ["The plasma frequency is 4.57 eV along c, 3.99 along a and 0.67 along b, with a root mean square of 3.52.", "The resistivity times λ is 19.5 × 10⁻¹⁶ Ω m² along c, 21.8 along a and 523 along b, with a harmonic mean of 30.3."]}, "run_times": {"this_property": ["r²SCAN+rVV10 single point with band energies, 7 runs (12 atoms, 180 k-points): from 10 s (bands at 68 k-points) to 30 s (bands at 875 k-points) on 16 vCPUs (AMD EPYC), summing to 2.4 min.", "BoltzTraP2, band interpolation and Boltzmann transport, 4 runs (12 atoms, 5 bands): from 3 s (68 irreducible k-points) to 5 s (875 irreducible k-points) on 4 vCPUs (Intel Xeon), summing to 15 s.", "Together these used 39 vCPU-minutes."]}}